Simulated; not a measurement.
{"formula": "Tl2CdGeTe4", "space_group": "I-42m", "property": "second-order optical susceptibility", "method": {"name": "r²SCAN perturbation theory to third order, for the electrons at low frequency with the ions held, on the structure from r²SCAN+rVV10", "program": "The DFT code, with our own scripts for the figures over directions", "known_error": "The error of these figures isn't known, since our tests against measurement counted no such run."}, "notes": ["The response has local fields but no excitons, and keeps r²SCAN's own gap, which is about 0.8 eV on its k-mesh, though a mesh can miss the band edges.", "The values leave out spin–orbit coupling."], "caution": "Some of these results are doubtful; see the notes after them.", "values": {"powder_d_pm_per_V": null, "largest_d_with_pump_and_harmonic_polarised_alike_pm_per_V": null}, "structure": {"cell": {"a": 8.443, "c": 7.102}, "sites": [["Tl", "4c", 0, 0.5, 0], ["Cd", "2a", 0, 0, 0], ["Ge", "2b", 0, 0, 0.5], ["Te", "8i", 0.174, 0.174, 0.2753]], "relaxed_in": "r²SCAN+rVV10", "starting_structure": "a measured one from the Crystallography Open Database"}, "ground_state": {"method": "r²SCAN+rVV10", "program": "dft", "energy_above_hull_meV_per_atom": 0, "magnetic_order": "none"}, "notes_on_the_results": {"notes": ["This run failed a check, so its figures are only in these notes, as calculated, and aren't given as values. In r²SCAN+rVV10 the least direct gap is only 0.55 eV, under our limit of 0.7 eV, below which a response of third order depends strongly on the gap, and may not be converged.", "d = χ⁽²⁾/2 in pm/V, with x, y and z along a, b and c: d₁₄ = −106, and symmetry gives the rest.", "Kurtz and Perry's root mean square over orientations, as for a powder, is 89.9 pm/V. With the pump and its harmonic polarised alike, d reaches 123 pm/V, at θ = 55° from z and φ = 45° from x.", "The electrons' refractive index at low frequency is 3.423 for light polarised across c and 3.512 along it. Miller's ratio, the powder's d over the cube of the mean susceptibility of 10.9, is 0.069 pm/V. The run bounds its own numerical error at 0.03 pm/V in an entry of d.", "The remaining notes are on the crystal's structure and ground state.", "In r²SCAN+rVV10, a gap as narrow as this crystal's is often half the real one, or less."]}, "run_times": {"this_property": ["r²SCAN DFPT Raman tensors and χ⁽²⁾ with their ground state (8 atoms, 4×4×4 k-mesh, 8×8×8 k-mesh for the density and further k-points of its own for the field's response): 7.8 min on 16 vCPUs (AMD EPYC)."]}}